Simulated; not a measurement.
{"formula": "HfZr3P4", "space_group": "Pm-3m", "property": "optical response and colour of a metal", "method": {"name": "r²SCAN", "program": "dft", "known_error": "In our tests on 21 metals, its reflectance near 633 nm missed the measured one by 4 percentage points in the median, but by 19 to 28 in copper, TiN and AuAl₂, and in an earlier test by 38 in VN."}, "notes": ["The spectrum is that of independent particles, without local fields or spin–orbit coupling. The free electrons' damping isn't calculated, but taken as 0.1 eV. The transitions between bands are smeared by 0.1 eV, and their lifetimes, which would smooth peaks and dips, are left out.", "A reflectance is a flat surface's at normal incidence, and the colour is that of its mirror reflection in daylight. They and ε are means over polarisations. The film is free-standing and has that mean ε, and the sunlight is AM1.5G. The sphere is far smaller than the wavelength, and a value for a range is a mean over photon energy. The dip is the lowest clear local minimum from 390 to 750 nm, and its place is only rough.", "The lowest plasmon is taken as the first energy at which ε₁ rises through zero with an ε₂ under 2, or under 5 if that zero is sharp. The strongest peak of energy loss can lie far higher. Over 8 eV ε₁ often grazes zero, so the plasmon can be many eV wide, and another zero could have counted. Its energy hasn't been tested against measurement."], "values": {"unscreened_plasma_energy_of_free_electrons_eV": 6.69, "lowest_plasmon_eV": 19.05, "interband_onset_eV": null, "reflectance_percent": {"450 nm": 39, "550 nm": 36, "633 nm": 38, "650 nm": 43}, "permittivity_at_633_nm": {"ε1": -0.79, "ε2": 6.8}, "dip_in_reflectance": {"wavelength_nm": 580, "reflectance_percent": 34}, "interband_ε2": {"0.5 eV": 32, "0.75 eV": 16, "1 eV": 12, "1.25 eV": 9.9, "1.5 eV": 7.3, "2 eV": 6.4, "3 eV": 11, "5 eV": 9.5}, "plasmonic_quality_−ε1/ε2_at_633_nm": 0.12, "colour_CIELAB": {"L*": 67, "a*": 2, "b*": -4, "C*": 4}, "sunlight_absorbed_by_an_opaque_piece_percent": 39, "daylight_through_a_10_nm_film_percent": 45, "absorption_of_a_small_sphere_in_water_um2_per_um3": {"400 to 700 nm": 21, "700 to 1350 nm": 7.9}, "mean_interband_ε2_from_800_to_2500_nm": 14}, "structure": {"cell": {"a": 5.274}, "sites": [["Hf", "1a", 0, 0, 0], ["Zr", "3c", 0, 0.5, 0.5], ["P", "1b", 0.5, 0.5, 0.5], ["P", "3d", 0.5, 0, 0]], "relaxed_in": "r²SCAN", "starting_structure": "a calculated one from the Alexandria database"}, "ground_state": {"method": "r²SCAN", "program": "dft", "energy_above_hull_meV_per_atom": 57, "magnetic_order": "none"}, "notes_on_the_results": {"notes": ["The mean ε₁ first rises through zero at 2.00 eV, but with an ε₂ of 7.0 that is too damped to count as a plasmon. The lowest zero that is sharp, or has little loss, is the plasmon at 19.05 eV.", "Up to 8 eV, the mean ε₂ of the transitions between bands has local peaks of 11 at 3.0 eV and 11 at 6.0 eV. It is already over 1 at 0.3 eV, the lowest energy that is looked at, so no onset is given. A clear window, in which it stays under 1 just above the plasmon, is looked for only where the plasmon lies under 5 eV.", "Between 0.5 and 5 eV, a small sphere of it in water absorbs with its most prominent peak at 1.85 eV, where its cross-section for each volume is 30 μm² per μm³ and ε is −3.1 + 6.6i. By 5 eV that cross-section has risen further, to 45. The sphere's plasmon needs ε₁ near −3.5 and a small ε₂.", "The remaining notes are on the crystal's structure and ground state.", "Another structure of this formula, one from OQMD in space group P3m1, lies 56 meV per atom below the crystal."]}, "run_times": {"this_property": ["r²SCAN single point with independent-particle optics (8 atoms, 500 k-points, 111 bands, k·p interpolation between the k-points): 86 s on 4 vCPUs (Intel Xeon)."]}}